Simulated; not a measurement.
{"formula": "RhAuZn", "space_group": "P6_3/mmc", "property": "electric field gradients and quadrupole couplings", "method": {"name": "r²SCAN", "program": "dft", "known_error": "These runs use's own PAW data, which differ from the ground state's."}, "notes": ["The gradients are for atoms at rest. Vzz is the tensor's principal value of largest size. A coupling is the size of eQVzz/h, for the isotope's tabulated quadrupole moment Q (Stone, IAEA, INDC(NDS)-0833, 2021).", "Spin–orbit coupling is left out, which can move the gradients at and beside Au. In our tests it moved some heavy elements' by next to nothing, and Bi's in Bi₂Se₃ by over half."], "caution": "Some of these results are doubtful; see the notes after them.", "structure": {"cell": {"a": 4.381, "c": 5.369}, "sites": [["Rh", "2c", "1/3", "2/3", 0.25], ["Au", "2a", 0, 0, 0], ["Zn", "2d", "1/3", "2/3", 0.75]], "relaxed_in": "r²SCAN", "starting_structure": "a calculated one from the Alexandria database"}, "values": {"sites": {"Rh": {"Vzz_1e21_V_per_m2": 1.77, "asymmetry": 0.0}, "Au": {"Vzz_1e21_V_per_m2": -3.61, "asymmetry": 0.0, "Vzz_axis": "along c (towards a neighbouring Au)", "isotope": "197Au", "quadrupole_coupling_size_MHz": 47.7, "highest_NQR_line_MHz": 23.9}, "Zn": {"Vzz_1e21_V_per_m2": 1.03, "asymmetry": 0.0, "isotope": "67Zn", "quadrupole_coupling_size_MHz": 3.03, "highest_NQR_line_MHz": 0.909}}}, "ground_state": {"method": "r²SCAN", "program": "dft", "energy_above_hull_meV_per_atom": 91, "magnetic_order": "none"}, "notes_on_the_results": {"notes": ["By Löwdin's projections in the DFT code, Au's d orbitals hold 9.73 electrons, and dxy + dx²−y² − (dxz + dyz)/2 − dz² is +0.02, with z along the axis of Vzz. These counts move charge from anions to cations, so they compare only between sites with like neighbours, and to about 0.03 electron. A positive imbalance makes Vzz more positive, but uneven p orbitals, which aren't counted, often outweigh it.", "The gradient at Au is less sure than the known error says. Those of linear gold(I) were 11 to 38% too small, and those of square-planar gold(III) up to 1.9 mm/s off, most of all where the measured one is near zero.", "At Rh and Zn, a coarser mesh of k-points may change the gradient by up to a quarter, or by 0.04 × 10²¹ V/m² where it is small."]}, "run_times": {"this_property": ["r²SCAN single point with electric field gradients (6 atoms, 5,415 k-points): 28 s on 4 vCPUs (Intel Xeon).", "r²SCAN single point with electric field gradients on a coarser k-mesh as a check (6 atoms, 2,700 k-points): 43 s on 4 vCPUs (Intel Xeon).", "r²SCAN single point (6 atoms, 1,089 k-points): 12 s on 4 vCPUs (AMD EPYC).", "Together these used 5.5 vCPU-minutes."]}}